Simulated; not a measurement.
{"formula": "Tl2F5", "space_group": "C2/c", "property": "Bader charges", "method": {"name": "r²SCAN, with Bader's analysis of the density", "program": "our DFT code", "known_error": "In our tests on over 100 crystals, our DFT code's and VASP's mean charges of an element differed by 0.01 e in the median, and by about 0.3 e at most, in perchlorates, where our DFT code's match a calculation with all the electrons."}, "notes": ["A Bader charge is not an oxidation state: in a salt it's usually smaller, and in an alloy it also counts how the atoms share the space.", "Our own script averages the atoms' charges, and gives any maximum of the density on a bond between two like atoms of a non-metal or metalloid to those atoms.", "Electrons between the atoms, as in an electride, count as an atom's unless the density has a maximum there.", "The values leave out spin–orbit coupling."], "caution": "The crystal's structure or ground state is in some doubt; see the notes after the results.", "structure": {"cell": {"a": 12.773, "b": 5.213, "c": 5.945, "beta": 100.51}, "sites": [["Tl", "8f", 0.1163, 0.2268, 0.0899], ["F", "4e", 0, 0.9303, 0.25], ["F", "8f", 0.085, 0.3886, 0.4231], ["F", "8f", 0.2153, 0.0762, 0.8276]], "relaxed_in": "r²SCAN", "starting_structure": "a calculated one from the Alexandria database"}, "values": {"mean_charges_e": {"Tl": 1.73, "F": -0.69}, "mean_basin_volumes_Å3": {"Tl": 15.9, "F": 13.1}}, "ground_state": {"method": "r²SCAN", "program": "our DFT code", "energy_above_hull_meV_per_atom": 69, "magnetic_order": "none"}, "notes_on_the_results": {"notes": ["The remaining notes are on the crystal's structure and ground state.", "The crystal lies 69 meV per atom above another structure of this formula, one built by analogy with a form of TlY₃F₁₀, in space group P6_3mc.", "In our runs, under 1% of the halogen-rich crystals that began from a measured structure were metals without moments. So the real crystal may distort, split its valences or take moments, and have a gap, though HSE06 seldom opened one in such a metal's own structure."]}, "run_times": {"this_property": ["Our DFT code, r²SCAN single point with Bader charges (14 atoms, 480 k-points): 11 s on 16 vCPUs (Intel Xeon)."]}}